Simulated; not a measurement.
{"formula": "Rb2TiF6", "space_group": "P6_3mc", "property": "vacancy", "of": {"defect": "Rb vacancy", "site": ["Rb", "2b", "1/3", "2/3", 0.2256], "charge": 0}, "method": {"name": "r²SCAN supercell, relaxed in a fixed cell", "program": "dft", "known_error": "In 25 pure metals the vacancy's energy was 0.3 eV from the measured one on average and up to 1.1 eV off, and five vacancies other than O's in compounds with a gap were 0.2 to 1.1 eV too low; no alloy or metallic compound was checked, and of magnetic compounds only two oxides, whose O vacancies were 0.3 and 0.9 eV too high."}, "notes": ["It is in a supercell of 72 atoms that repeats every 11.3 Å.", "In the compound the chemical potential of Rb is at most its element's, and wherever it is lower, the vacancy costs less by as much.", "Only the neutral defect was calculated, though in a crystal with a gap a charged one may cost less.", "An element's sites are numbered in the order in which the structure lists them.", "The remaining notes are on the crystal's structure and ground state.", "The gap of a halide in r²SCAN is typically 25 to 35% too narrow, by our tests."], "caution": "Some of these results are doubtful; see the notes after them.", "values": {"formation_energy_with_its_atom_put_in_its_element_eV": 7.79, "the_same_with_no_atom_moved_eV": 8.05, "element_as": "bcc Rb (space group Im-3m)", "change_of_net_moment_muB": 1.0}, "structure": {"cell": {"a": 5.999, "c": 9.617}, "sites": [["Rb", "2a", 0, 0, 0], ["Rb", "2b", "1/3", "2/3", 0.2256], ["Ti", "2b", "1/3", "2/3", 0.8399], ["F", "6c", 0.1818, 0.8182, 0.7347], ["F", "6c", 0.4787, 0.5213, 0.9556]], "relaxed_in": "r²SCAN", "starting_structure": "a calculated one from the Materials Cloud three-dimensional crystals database, as copied in the data set Massive Atomic Diversity"}, "ground_state": {"method": "r²SCAN", "program": "dft", "energy_above_hull_meV_per_atom": 8, "magnetic_order": "none"}, "notes_on_the_results": {"notes": ["Of the sites that DFT relaxed, the cheapest is Rb2.", "Relaxing moves the nearest atoms: 12 F by 0.08 Å outwards on average.", "The crystal's gap in r²SCAN is 5.59 eV, and the vacancy leaves 1.0 holes in the valence band or near it.", "Many real oxides, nitrides and halides trap a hole on one or two anions beside a cation's vacancy, and a functional without exact exchange tends to spread it. So such a vacancy's empty levels may lie much deeper in the gap, and nothing here shows that it is a shallow acceptor.", "A learned potential (PET-OMat) gave DFT its first guesses, and found no other low minimum by pushing the atoms around this vacancy. Also relaxed: Rb1, 0.21 eV higher (its largest move is Rb's 0.12 Å).", "The remaining notes are on the crystal's structure and ground state.", "The crystal lies 8 meV per atom above another structure of this formula, one built by analogy with a form of Rb₂HfF₆, in space group P-3m1."]}, "run_times": {"this_property": ["The learned potential PET-OMat, relaxations of a supercell with a vacancy (71 atoms, 2 defect positions): 84 s on 16 vCPUs (AMD EPYC).", "r²SCAN relaxation in a fixed cell, 5 runs (4 k-points): from 17 s (71 atoms, 4 steps) to 53 s (71 atoms, spin-polarised, 5 steps) on 16 vCPUs (AMD EPYC), summing to 2.6 min.", "r²SCAN single point, 7 runs (71 atoms, spin-polarised): from 25 s (4 k-points) to 79 s (16 k-points) on 16 vCPUs (AMD EPYC), summing to 4.2 min.", "r²SCAN single point, 2 runs (18 atoms): 9 s (16 k-points) and 13 s (64 k-points) on 4 vCPUs (AMD EPYC).", "Together these used 2.2 vCPU-hours.", "Its runs, timed or not, include those on the perfect crystal, but not any shared ones behind its element's energy."]}}